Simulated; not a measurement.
{"formula": "Tl2Pd2O7", "space_group": "Fd-3m", "property": "Bader charges", "method": {"name": "r²SCAN, with Bader's analysis of the density", "program": "our DFT code", "known_error": "In our tests on over 100 crystals, our DFT code's and VASP's mean charges of an element differed by 0.01 e in the median, and by about 0.3 e at most, in perchlorates, where our DFT code's match a calculation with all the electrons."}, "notes": ["Sites are numbered by element in the order of the structure's list, and are given only where an element's atoms differ by 0.05 e or more.", "A Bader charge is not an oxidation state: in a salt it's usually smaller, and in an alloy it also counts how the atoms share the space.", "Our own script averages the atoms' charges, and gives any maximum of the density on a bond between two like atoms of a non-metal or metalloid to those atoms.", "The values leave out spin–orbit coupling.", "The remaining notes are on the crystal's structure and ground state.", "In our tests on compounds of Rh, Ir, Pd, Pt or Au with oxygen or a halogen, the gap in r²SCAN was typically 30 to 50% narrower than HSE06's, which may itself be too wide.", "With spin–orbit coupling a gap in r²SCAN is usually too narrow, so it needn't be nearer the real one than the gap without."], "values": {"mean_charges_e": {"Tl": 1.65, "Pd": 1.55, "O": -0.92}, "charges_of_unlike_sites_e": {"O1": -1.04, "O2": -0.89}, "mean_basin_volumes_Å3": {"Tl": 15.1, "Pd": 11.1, "O": 11.1}}, "structure": {"origin_choice": 2, "cell": {"a": 10.136}, "sites": [["Tl", "16c", 0, 0, 0], ["Pd", "16d", 0.5, 0.5, 0.5], ["O", "8a", 0.125, 0.125, 0.125], ["O", "48f", 0.4157, 0.125, 0.125]], "relaxed_in": "r²SCAN", "starting_structure": "a calculated one from the Alexandria database"}, "ground_state": {"method": "r²SCAN", "program": "our DFT code", "energy_above_hull_meV_per_atom": 0, "magnetic_order": "none"}, "run_times": {"this_property": ["Our DFT code, r²SCAN single point with Bader charges (22 atoms, 6×6×6 k-mesh): 28 s on 4 vCPUs (Intel Xeon)."]}}